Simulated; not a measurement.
{"formula": "PbCuAsS3", "space_group": "Pmn2_1", "property": "refractive index and optical absorption", "method": {"name": "r²SCAN with spin–orbit coupling, by independent particles, with the shift that would give HSE06's gap without the coupling, and without excitons, local fields or phonons", "program": "dft", "known_error": "In our tests it missed 15 measured gaps of compounds of Tl, Pb or Bi by 0.4 eV on average, mostly too low, and eight refractive indices were 4% too high."}, "notes": ["Each transition is smeared by 0.1 eV, which limits how well an onset is placed.", "The remaining notes are on the crystal's structure and ground state.", "r²SCAN puts Cu's and Ag's filled d levels too high, so such a compound's gap is typically 0.6 to 1.1 eV too narrow, and can close.", "With spin–orbit coupling a gap in r²SCAN is usually too narrow, so it needn't be nearer the real one than the gap without."], "caution": "Some of these results are doubtful; see the notes after them.", "structure": {"cell": {"a": 7.611, "b": 8.148, "c": 8.961}, "sites": [["Pb", "2a", 0, 0.0483, 0], ["Pb", "2a", 0, 0.4189, 0.3081], ["Cu", "4b", 0.239, 0.226, 0.7304], ["As", "2a", 0, -0.0002, 0.4668], ["As", "2a", 0, 0.5671, 0.8815], ["S", "2a", 0, 0.2472, 0.5828], ["S", "2a", 0, 0.7177, 0.0999], ["S", "4b", 0.2249, 0.0467, 0.304], ["S", "4b", 0.2279, 0.3953, 0.9372]], "relaxed_in": "r²SCAN", "starting_structure": "a measured one from the Crystallography Open Database"}, "values": {"refractive_index_at_long_wavelengths": 2.89, "electronic_permittivity": 8.33, "refractive_index_at_589_nm": 3.41, "refractive_index_at_589_nm_by_polarisation": {"along a": 3.33, "along b": 3.51, "along c": 3.37}, "birefringence_at_long_wavelengths": 0.049, "birefringence_at_589_nm": 0.176, "abbe_number": null, "onset_of_direct_absorption_at_1_per_μm_eV": 1.87, "onset_above_band_gap_eV": 0.57, "onset_of_direct_absorption_at_10_per_μm_eV": 2.41, "direct_absorption_at_589_nm_per_μm": 3.3, "efficiency_of_an_ideal_solar_cell_0.5_μm_thick_by_direct_absorption_percent": 19.3}, "ground_state": {"method": "r²SCAN", "program": "dft", "energy_above_hull_meV_per_atom": 7, "magnetic_order": "none"}, "notes_on_the_results": {"notes": ["Every transition is moved up by 0.67 eV, which without the coupling would make the least direct gap 1.73 eV, as in HSE06. The coupling narrows r²SCAN's least direct gap by 0.41 eV, to 0.65 eV, which the shift makes 1.32 eV. It narrows r²SCAN's band gap by 0.42 eV, and the same change turns the 1.72 eV in HSE06 into 1.30 eV.", "Direct absorption that is under 1 per μm, but can still matter in a thick piece, begins at the least direct gap of 1.32 eV.", "Some polarisation reaches 1 per μm at 1.82 eV, and at 1.91 eV all of them do, a spread of 0.10 eV. By axis, it is first reached at 1.88 eV along a, 1.82 eV along b and 1.91 eV along c.", "Up to 8 eV, the mean ε₂, smoothed by 0.1 eV, has a peak of 10 at 4.5 eV.", "Light of 589 nm lies above the direct gap, so the index there is the real part of a complex one, which we haven't tested and which can change fast with the wavelength. The mean index rises by 0.2682 from 656 to 486 nm, for an Abbe number of 9.0, which doesn't count, since the crystal absorbs at or near those wavelengths.", "Sunlight (AM1.5G) offers 35.8 mA/cm² above the band gap of 1.30 eV, of which a film 500 nm thick on a mirror, with no reflection at its front, absorbs 21.1. With only the radiative loss of a perfect absorber with that gap, a film's efficiency would be 19.3%. That is as uncertain as the absorption near the edge.", "Without the coupling, by the same functional and shift, absorption would reach 1 per μm at 2.20 eV, which is 0.48 eV above its band gap of 1.72 eV; the spread between polarisations would be 0.10 eV; at 589 nm the absorption would be 0.52 per μm and the index 3.18; a film's efficiency would be 15.7%.", "Local fields, which are strong in a molecule or a molecular ion, would lower the index most along its bonds, and can halve the birefringence. The shift exceeds the unshifted direct gap with the coupling, so the strength of the absorption near the edge is uncertain. The coupling could be strong enough here to have inverted the bands, which this crystal's symmetry wouldn't show. If it has, this isn't an ordinary insulator's spectrum.", "The remaining notes are on the crystal's structure and ground state.", "The ground state's band edges weren't searched for again with spin–orbit coupling, so its gap with that may be too wide."]}, "run_times": {"this_property": ["HSE06 single point with band energies (24 atoms, 36 k-points, bands at 11 k-points): 75 s on 32 vCPUs (AMD EPYC).", "r²SCAN+SOC single point with band energies (24 atoms, 3×3×3 k-mesh, with a search for the band edges over many further k-points): 36 s on 16 vCPUs (AMD EPYC).", "r²SCAN+SOC ground state and band symmetries (24 atoms, 4×4×4 k-mesh): 8.7 min on 16 vCPUs (AMD EPYC).", "r²SCAN+SOC single point with independent-particle optics (24 atoms, 90 k-points, 720-point k-mesh for the optics, 470 bands): 24 min on 16 vCPUs (AMD EPYC).", "r²SCAN single point with independent-particle optics (24 atoms, 90 k-points, 720-point k-mesh for the optics, 235 bands): 4.0 min on 16 vCPUs (AMD EPYC).", "r²SCAN single point with independent-particle optics (24 atoms, 36 k-points, 18-point k-mesh for the optics, 235 bands, k·p interpolation between the k-points): 2.5 min on 4 vCPUs (AMD EPYC).", "Together these used 11 vCPU-hours."]}}